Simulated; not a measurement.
{"formula": "C12H20F2GeN2O2", "space_group": "C2/c", "property": "relaxed structure and formation energy", "method": {"name": "r²SCAN+rVV10", "program": "dft", "known_error": "On molecular and organic crystals with hydrogen in our tests, none with a Hubbard U, it put 14 formation energies 0.1 eV per atom below their measured enthalpies, and made volumes 5% too small, on average. Its competing phases and elements may have used any of our builds. Put on one zero, their energies agreed within 0.13 meV per atom in nine of ten, but about one magnetic run in fifty ended in another state."}, "notes": ["The hull is built from a list of measured and predicted phases of these elements, in the same method. Most of those were relaxed by a learned potential and then loosely by DFT, which in a few left the potential's cell as it was.", "The formation energy leaves out zero-point energy, which matters with so much hydrogen.", "The cohesive energy is relative to free atoms, and not to free molecules.", "An organic compound can lie far above the hull and still keep, since its bonds change only over high barriers.", "The groups are judged by their atoms' distances, and leave out bonds to metals.", "A label such as H1 counts that element's sites, in the structure's order.", "Our list of phases has no other structure of this formula, so none was compared.", "In a crystal of molecules, the gap in r²SCAN+rVV10 was typically 35 to 45% narrower than by G₀W₀ in our tests."], "structure": {"cell": {"a": 17.488, "b": 7.618, "c": 12.531, "beta": 130.08}, "sites": [["N", "8f", 0.1072, 0.2224, 0.488], ["H", "8f", 0.0092, 0.3773, 0.0608], ["H", "8f", 0.0569, 0.0926, 0.5794], ["H", "8f", 0.1025, 0.4943, 0.5099], ["H", "8f", 0.0987, 0.1794, 0.0009], ["H", "8f", 0.14, 0.1024, 0.8554], ["H", "8f", 0.1515, 0.2474, 0.6853], ["H", "8f", 0.2057, 0.0728, 0.2498], ["H", "8f", 0.2241, 0.2403, 0.0947], ["H", "8f", 0.222, 0.4503, 0.2784], ["H", "8f", 0.2543, 0.0065, 0.9978], ["Ge", "4e", 0, 0.4398, 0.25], ["C", "8f", 0.0535, 0.3875, 0.4401], ["C", "8f", 0.1272, 0.1478, 0.4122], ["C", "8f", 0.1277, 0.1423, 0.6105], ["C", "8f", 0.174, 0.1278, 0.0547], ["C", "8f", 0.1764, 0.0283, 0.9517], ["C", "8f", 0.2036, -0.0044, 0.6713], ["O", "8f", 0.1044, 0.2258, 0.3063], ["F", "8f", 0.0898, 0.3983, 0.7866]], "relaxed_in": "r²SCAN+rVV10", "before_relaxation": {"source": "a measured one from the Crystallography Open Database", "space_group": "C2/c", "cell": {"a": 17.852, "b": 7.674, "c": 12.763, "beta": 129.29}, "sites": [["N", "8f", 0.1038, 0.22, 0.4841], ["H", "8f", 0.0028, 0.379, 0.0646], ["H", "8f", 0.0668, 0.0975, 0.5833], ["H", "8f", 0.0919, 0.4779, 0.4921], ["H", "8f", 0.1114, 0.1693, 0.0126], ["H", "8f", 0.1462, 0.098, 0.8743], ["H", "8f", 0.1469, 0.2362, 0.6716], ["H", "8f", 0.2047, 0.0591, 0.2361], ["H", "8f", 0.2194, 0.2197, 0.0948], ["H", "8f", 0.2371, 0.4477, 0.2916], ["H", "8f", 0.2419, 0.0091, 0.992], ["Ge", "4e", 0, 0.4342, 0.25], ["C", "8f", 0.0499, 0.385, 0.4334], ["C", "8f", 0.1249, 0.1451, 0.4111], ["C", "8f", 0.1252, 0.1455, 0.6063], ["C", "8f", 0.1749, 0.1242, 0.0567], ["C", "8f", 0.1758, 0.0274, 0.9533], ["C", "8f", 0.2011, 0.002, 0.6678], ["O", "8f", 0.102, 0.22, 0.306], ["F", "8f", 0.0873, 0.4072, 0.7856]]}}, "values": {"formation_energy_eV_per_atom": -0.404, "energy_above_hull_meV_per_atom": 137, "cohesive_energy_eV_per_atom": 4.52, "band_gap_eV": 5.1, "gap_is_direct": true, "least_direct_gap_eV": 5.1, "density_g_per_cm3": 1.74, "volume_Å3_per_atom": 8.19, "magnetic_order": "none", "covalent_groups_of_non_metals_per_formula_unit": {"C6H10NO": 2}, "dimensions_of_bonding": 0, "is_polar": false, "nearest_neighbours_Å": {"H–C": 1.09, "C–O": 1.26, "N–C": 1.33, "Ge–F": 1.81}, "neighbours": {"N": "3 C (1 at 1.33, 1 at 1.45 and 1 at 1.47 Å)", "H1, H2, H3, H4, H5, H6, H7, H8, H9 and H10": "1 C at 1.09 to 1.10 Å", "Ge": "2 F at 1.81 Å, 2 C at 1.96 Å and 2 O at 2.20 Å", "C1": "2 H at 1.09 Å (109° apart), 1 N at 1.45 Å and 1 Ge at 1.96 Å (N–C–Ge 111°)", "C2": "1 O at 1.26 Å, 1 N at 1.33 Å (O–C–N 120°) and 1 C at 1.50 Å", "C3": "2 H at 1.09 and 1.10 Å (106° apart), 1 N at 1.47 Å and 1 C at 1.51 Å (N–C–C 112°)", "C4, C5 and C6": "2 H at 1.09 to 1.10 Å (107 to 109° apart) and 2 C at 1.50 to 1.52 Å (C–C–C 109 to 114°)", "O": "1 C at 1.26 Å and 1 Ge at 2.20 Å (C–O–Ge 109°)", "F": "1 Ge at 1.81 Å"}, "lowest_mixture_of_other_formulas": [{"formula": "CH4", "space_group": "I-43m", "share_of_atoms": 0.385, "formation_energy_eV_per_atom": -0.258, "structure_is_from": "the Materials Project"}, {"formula": "NH4F", "space_group": "P-43m", "share_of_atoms": 0.308, "formation_energy_eV_per_atom": -0.962, "structure_is_from": "our own calculations"}, {"formula": "C", "share_of_atoms": 0.231}, {"formula": "GeO2", "space_group": "P4_2/mnm", "share_of_atoms": 0.077, "formation_energy_eV_per_atom": -1.903, "structure_is_from": "the Materials Project"}], "energy_above_that_mixture_meV_per_atom": 137}, "measured": ["Measured at an unlisted temperature: a = 17.852 Å, b = 7.674 Å, c = 12.763 Å and β = 129.29° (Marsh, Acta Crystallographica B, 2004; COD 2102402). The relaxed volume is 5.6% smaller. In the measured cell, the relaxed fractional coordinates put every atom but H within 0.08 Å of its measured place, and every H within 0.23 Å. A measured place of H is often rough, above all where it was found with X-rays, which hardly see H and put it too near the atom that it is bonded to."], "notes_on_the_results": {"notes": ["DFT reaches this structure both by itself and after a learned potential has taken the relaxation's first steps. No distortion of lower symmetry was looked for, except any that an order of spins or orbitals brings, so the crystal may be unstable against one.", "Its volume ends 6% smaller than in the measured structure from which it began. The calculation leaves out thermal and zero-point expansion.", "The strongest bonds, judged by their lengths, form separate GeC₁₂O₂N₂H₂₀F₂ groups, and the shortest contact between those is H–H at 2.15 Å. Between atoms other than H it is C–F at 3.24 Å.", "The formation energy is relative to N₂ molecules, H₂ molecules, diamond Ge, graphite, O₂ molecules and F₂ molecules.", "The NH₄F in the mixture lies 11 meV per atom below a measured form, which is in space group P6_3mc (COD 2107259).", "No moments survive from a start with parallel spins.", "The band gap is direct, at the zone-boundary point k = (0.5, 0.5, 0). The conduction bands are as low at a point near k = (0.33, 0.56, −0.08), to within 0.01 eV. Here k is in the reciprocal axes of the conventional cell."]}, "run_times": {"relaxation_and_ground_state": ["The learned potential PET-MAD, first guess at the structure, which DFT may not use (78 atoms): 53 s on 4 vCPUs (AMD EPYC).", "r²SCAN+rVV10 single point, 2 runs (78 atoms, 18 k-points, spin-polarised): 17 to 25 s each on 16 vCPUs (Intel Xeon).", "r²SCAN+rVV10 relaxation, 4 runs (78 atoms): from 12 s (12 k-points, 7 steps) to 58 s (18 k-points, 14 steps) on 16 vCPUs, summing to 1.8 min.", "r²SCAN+rVV10 single point with band energies, 3 runs (78 atoms, 18 k-points): from 11 s (bands at 15 k-points) to 43 s (bands at 48 k-points) on 16 vCPUs, summing to 84 s.", "Together these used 66 vCPU-minutes."]}}